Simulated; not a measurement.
{"formula": "CaRuF6", "space_group": "C2/m", "property": "altermagnetism and spin splitting", "method": {"name": "r²SCAN+rVV10", "program": "dft", "known_error": "Its classing of a given order agreed with a second analysis for all 137 antiferromagnets in our tests, so it is as sure as the calculated order and structure."}, "notes": ["These values belong to the calculated collinear order, which may well not be the real one, and another order would have others.", "In the calculated order, spins are opposed in half of the Ru–Ru pairs at 4.72 Å and in all at 5.11 Å. The real crystal's pattern can be another.", "The remaining notes are on the crystal's structure and ground state.", "Without a U, the gap in r²SCAN+rVV10 of a compound with moments on an open d shell can be several times too narrow.", "r²SCAN+rVV10 can choose the wrong magnetic order, or give one to a crystal that really has none."], "caution": "The crystal's structure or ground state is in some doubt; see the notes after the results.", "values": {"is_altermagnet": false, "largest_spin_moment_within_a_sphere_μB": 1.15}, "structure": {"cell": {"a": 5.434, "b": 7.711, "c": 5.111, "beta": 100.85}, "sites": [["Ca", "2a", 0, 0, 0], ["Ru", "2d", 0, 0.5, 0.5], ["F", "4i", 0.2241, 0, 0.6726], ["F", "8j", 0.1718, 0.3359, 0.7616]], "relaxed_in": "r²SCAN+rVV10", "starting_structure": "a calculated one from the Alexandria database"}, "ground_state": {"method": "r²SCAN+rVV10", "program": "dft", "energy_above_hull_meV_per_atom": 23, "magnetic_order": "antiferromagnetic"}, "notes_on_the_results": {"notes": ["It isn't an altermagnet, since a translation takes one spin's atoms to the other's, which makes the two spins' bands the same at every k-point. None of the orders that were searched is one.", "The remaining notes are on the crystal's structure and ground state.", "The crystal lies 23 meV per atom above another structure of this formula, one built by analogy in space group R-3.", "The ground state leaves out spin–orbit coupling, which is strong on Ru, and can change or remove the moments, and with them the order and any gap."]}}